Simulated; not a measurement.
{"formula": "KCaUBr6", "space_group": "P-31c", "property": "refractive index and optical absorption", "method": {"name": "r²SCAN+U by independent particles, moved to HSE06's gap, without excitons, local fields, phonons or spin–orbit coupling", "program": "dft", "known_error": "We have no test on magnets, and in our tests on 54 other crystals with direct gaps over 1.2 eV, it missed the refractive index measured below the gap by 3% on average."}, "notes": ["In a magnet one shift for all transitions is crude, and those within an ion's own shell, which colour many such crystals, are missing. With uranium, spin–orbit coupling could lower the edge by anything from almost nothing to about 1.2 eV, and no value from this spectrum is corrected for that. If p, d or f levels of uranium form a band edge, spin–orbit coupling mixes them, which can brighten a weak or forbidden transition, though not one that parity forbids. r²SCAN+U misplaces the f levels of uranium, so the transitions from or to them are unreliable.", "Spin–orbit coupling, which is left out, splits a partly filled f shell, and may change the gap and this spectrum markedly.", "The onsets share the error of HSE06's gap. We have no test on such magnets, and in our tests on four magnetic dioxides of actinides HSE06 missed the measured gap by 0.3 eV on average.", "The remaining notes are on the crystal's structure and ground state.", "The ground state's moments on uranium are the spins alone, without the orbital moments that spin–orbit coupling brings. The real moments on uranium, and their order, may be quite different, or they may vanish.", "In our tests on UO₂, CeO₂ and CeF₃, the gap in r²SCAN+U was about 1 to 3 eV too narrow (against the measured gaps in Chen and Kaltsoyannis, J. Phys. Chem. C 126, 11426, 2022; Lukens et al., Chemical Science, 2023; and Itoh et al., Journal of Luminescence, 2009).", "With spin–orbit coupling a gap in r²SCAN+U is usually too narrow, so it needn't be nearer the real one than the gap without.", "r²SCAN+U can choose the wrong magnetic order, or give one to a crystal that really has none."], "caution": "The crystal's structure or ground state is in some doubt; see the notes after the results.", "structure": {"cell": {"a": 7.546, "c": 14.012}, "sites": [["K", "2b", 0, 0, 0], ["Ca", "2c", "1/3", "2/3", 0.25], ["U", "2d", "2/3", "1/3", 0.25], ["Br", "12i", 0.003, 0.366, 0.1325]], "relaxed_in": "r²SCAN+U (U = 1 eV on uranium)", "starting_structure": "a calculated one from the Alexandria database"}, "values": {"refractive_index_at_long_wavelengths": 1.73, "electronic_permittivity": 2.99, "refractive_index_at_589_nm": 1.77, "refractive_index_at_589_nm_by_polarisation": {"across c": 1.78, "along c": 1.75}, "birefringence_at_long_wavelengths": 0.022, "birefringence_at_589_nm": 0.026, "abbe_number": 21, "onset_of_direct_absorption_at_1_per_μm_eV": 3.27, "onset_above_band_gap_eV": 0.01, "onset_of_direct_absorption_at_10_per_μm_eV": 3.57, "direct_absorption_at_589_nm_per_μm": 0, "efficiency_of_an_ideal_solar_cell_0.5_μm_thick_by_direct_absorption_percent": 2.2}, "ground_state": {"method": "r²SCAN+U", "program": "dft", "energy_above_hull_meV_per_atom": 18, "magnetic_order": "ferromagnetic", "kind_of_order_is_decided_in_this_method": false}, "notes_on_the_results": {"notes": ["Every transition is moved up by 0.73 eV, which makes the least direct gap 3.27 eV, as in HSE06. That is also its band gap, to within 0.02 eV.", "The transition across r²SCAN+U's least direct gap, at M, is weak: its Kane energy 2|p|²/m is 0.13 eV, as a mean over polarisations (0.15 across c and 0.08 along c). That is summed over the 6 transitions within about 0.03 eV of the lowest. The first transition at that point whose mean Kane energy is 1 eV or more lies 2.94 eV higher.", "Up to 10 eV, the mean ε₂, smoothed by 0.1 eV, has peaks of 1.2 at 3.7 eV, 3.8 at 6.9 eV, 3.5 at 7.7 eV and 4.5 at 8.6 eV.", "The remaining notes are on the crystal's structure and ground state.", "The magnetic order is undecided, since the lowest states are too close to rank with confidence. The spins lie 7.5 Å or more apart and hardly couple, so they would be paramagnetic at all but the lowest temperatures."]}, "run_times": {"this_property": ["HSE06 single point with band energies (18 atoms, 12 k-points, bands at 3 k-points, spin-polarised): 7.8 min on 16 vCPUs (Intel Xeon).", "HSE06 single point with band energies (18 atoms, 12 k-points, bands at 3 k-points, spin-polarised): 6.2 min on 32 vCPUs (Intel Xeon).", "PBEsol+U single point, 4 runs (18 atoms, 4 k-points, spin-polarised): 16 s to 3.8 min each on 4 vCPUs, summing to 7.8 min.", "PBEsol+U search for the lowest filling of the orbitals (18 atoms, 4 k-points, spin-polarised, light settings): 5.0 min on 4 vCPUs (Intel Xeon).", "r²SCAN+U single point with independent-particle optics, 2 runs (18 atoms, 75 k-points, spin-polarised): 44 s (1 k-point for the optics, 80 empty bands) and 17 min (150 empty bands, k·p interpolation between the k-points) on 16 vCPUs (Intel Xeon).", "Together these used 11 vCPU-hours."]}}